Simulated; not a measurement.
{"formula": "Rb2NaIrCl6", "space_group": "P-3m1", "property": "refractive index and optical absorption", "method": {"name": "r²SCAN+rVV10 by independent particles, moved to HSE06's gap, without excitons, local fields, phonons or spin–orbit coupling", "program": "dft", "known_error": "In our tests on 54 crystals with direct gaps over 1.2 eV, it missed the refractive index measured below the gap by 3% on average, while Abbe numbers were about a quarter too high, and absorption near the edge was often only half the measured."}, "notes": ["If p, d or f levels of Ir form a band edge, spin–orbit coupling mixes them, which can brighten a weak or forbidden transition, though not one that parity forbids, and can shrink the spread between polarisations.", "If this gap lies between the filled and the empty d levels of Ir, excitations within that shell can absorb light far below it.", "The onsets share the error of HSE06's gap. We have no test on such crystals, and in our tests on nine compounds of Pd, Pt or Ir without moments, none an oxide, fluoride or chloride, HSE06 missed the measured gap by 0.3 eV on average, either way.", "The remaining notes are on the crystal's structure and ground state.", "In our tests on compounds of Rh, Ir, Pd, Pt or Au with oxygen or a halogen, the gap in r²SCAN+rVV10 was typically 30 to 50% narrower than HSE06's, which may itself be too wide.", "With spin–orbit coupling a gap in r²SCAN+rVV10 is usually too narrow, so it needn't be nearer the real one than the gap without."], "caution": "Some of these results are doubtful; see the notes after them.", "values": {"refractive_index_at_long_wavelengths": 1.76, "electronic_permittivity": 3.08, "refractive_index_at_589_nm": 1.79, "birefringence_at_long_wavelengths": 0.003, "birefringence_at_589_nm": 0.003, "abbe_number": 33, "onset_of_direct_absorption_at_1_per_μm_eV": 3.86, "onset_above_band_gap_eV": 0.34, "onset_of_direct_absorption_at_10_per_μm_eV": 5.57, "direct_absorption_at_589_nm_per_μm": 0, "efficiency_of_an_ideal_solar_cell_0.5_μm_thick_by_direct_absorption_percent": 0.3}, "structure": {"cell": {"a": 6.945, "c": 6.43}, "sites": [["Rb", "2d", "1/3", "2/3", 0.2957], ["Na", "1a", 0, 0, 0], ["Ir", "1b", 0, 0, 0.5], ["Cl", "6i", 0.1613, 0.8387, 0.7111]], "relaxed_in": "r²SCAN+rVV10", "starting_structure": "a calculated one, made by putting other elements into a structure from the Materials Project or the Crystallography Open Database and relaxing it with the learned potential PET-OMat"}, "ground_state": {"method": "r²SCAN+rVV10", "program": "dft", "energy_above_hull_meV_per_atom": 0, "magnetic_order": "none"}, "notes_on_the_results": {"notes": ["Every transition is moved up by 1.21 eV, which makes the least direct gap 3.58 eV, as in HSE06. The band gap in HSE06 is 3.52 eV, and without phonons nothing is absorbed between the two.", "The transition across r²SCAN+rVV10's least direct gap, at M, is forbidden or nearly so: its Kane energy 2|p|²/m is under 0.01 eV. No transition at that point up to 3.0 eV higher has a mean Kane energy of 1 eV.", "Some polarisation reaches 1 per μm at 3.78 eV, and at 3.90 eV all of them do, a spread of 0.12 eV. By axis, it is first reached at 3.90 eV across c and 3.78 eV along c.", "Up to 11 eV, the mean ε₂, smoothed by 0.1 eV, has peaks of 0.16 at 4.0 eV, 4.7 at 6.1 eV and 4.9 at 7.7 eV.", "Spin–orbit coupling, which is left out, narrows the least direct gap by 0.19 eV, and may move the onsets by as much."]}, "run_times": {"this_property": ["HSE06 single point with band energies (10 atoms, 48 k-points, bands at 1 k-point): 9 s on 16 vCPUs (AMD EPYC).", "r²SCAN+rVV10 single point with independent-particle optics (10 atoms, 80 k-points, 97 bands, k·p interpolation between the k-points): 46 s on 4 vCPUs (Intel Xeon).", "r²SCAN+rVV10 single point with independent-particle optics (10 atoms, 80 k-points, 1 k-point for the optics, 24 empty bands): 25 s on 4 vCPUs (Intel Xeon).", "Together these used 7.1 vCPU-minutes."]}}